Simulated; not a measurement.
{"fragment": "CCO", "formula": "C2O", "face": "Ru(0001)", "about": "Part of a network of reactions for the thermal atomic layer deposition of Ru on itself. The slab was cut from the crystal at rev-vdW-DF2's lattice (a = 2.711, c = 4.276 Å), and is 6.4 Å thick, with its lowest 50% of atoms held. In rev-vdW-DF2's tests of this slab with Cl, CO and an adatom, a finer k-mesh than the energies' moved an energy of adsorption by up to 0.01 eV (0.5%), a wider cell (where the site was the same) by 0.01 eV (0.6%), and more held layers by 0.07 eV (3.3%), where the percentages are of those energies' mean size.", "method": "Plane-wave PAW DFT. rev-vdW-DF2 made the structures and vibrations, from starts that learned potentials proposed, and r²SCAN+rVV10, optB88-vdW and RPBE are single points on those structures. optB88-vdW is close kin to rev-vdW-DF2, so their agreement shows little, and RPBE has no dispersion, so it binds large fragments too weakly. A star marks what is adsorbed. Each fragment is alone in its cell on a clean face, where a film that grows is crowded and rough. Energies are electronic, with no zero-point energy unless they say so. The slab is Ru64, with its lowest 32 atoms held, in a cell of 1.02 nm² by 22.5 Å, with a dipole correction. Its k-mesh is 2×2 shifted for structures and 3×3 shifted for energies, which are extrapolated from a Gaussian smearing of 0.2 eV. Each energy had a search for lower electronic states. rev-vdW-DF2's also tested for a magnet, and the other methods have spin only where it found one. Free molecules and solids were relaxed in rev-vdW-DF2 too, in cells and meshes of their own, and each method has one cutoff for them and the slab. Atoms count as bonded within 1.22 times the sum of their covalent radii plus 0.1 Å, and hollows of different stacking aren't told apart. Wavenumbers are with the slab held still, so by the reduced mass the stretch of a bond to one of its atoms is too low, by up to about half where that atom is much the lighter.", "search": "The learned potential PET-MAD relaxed 48 starts, which were made by docking it at random sites. It then tried 32 changes to the lowest. Another learned potential relaxed 48 more starts. DFT relaxed 4 of the proposed structures.", "known_errors": ["Against 9 binding energies of H, O and small molecules on Ru, Rh and Ir, derived from measurements, the mean absolute error was 0.33 eV (29% of the mean size) in rev-vdW-DF2, 0.49 (43%) in r²SCAN+rVV10, 0.33 (29%) in optB88-vdW and 0.29 (25%) in RPBE. In rev-vdW-DF2, all of them were too strong. RPBE's error is mostly that of NH₃ and two alkanes, which it binds too weakly or not at all. In rev-vdW-DF2, 7 differences between them of over 0.2 eV (0.61 on average) were 25% off, and 100% had the right sign. So rev-vdW-DF2 missed our pass mark (0.2 eV and 25%, with differences under 50% off and 85% right in sign). Trends between faces are barely tested. No measured case had a halogen, a precursor or a large ligand, or was on Mo or a compound.", "No measured case had B, Si, P, a bare cluster or a C–C scission, and the error in an energy of formation grows with each atom.", "A random 75 early fragments were searched again, about three times as hard and from another seed. In rev-vdW-DF2 that found a state over 0.1 eV lower (3% of a mean formation energy) in 6 of them, by at most 0.8 eV. The larger ones among them had had about 50 to 65 starts on PET-MAD, where later ones have 112."], "formation_energy_eV": {"reaction": "2 CH4(g) + H2O(g) → CCO* + 5 H2(g)", "rev-vdW-DF2": 2.46, "r²SCAN+rVV10": 2.79, "optB88-vdW": 2.42, "RPBE": 3.12, "range": "0.70 eV, 26% of their mean size (0.37 eV without RPBE)", "signs": "agree"}, "in_rev-vdW-DF2": {"bonded": "C to 3 Ru", "bonds_to_the_slab_Å": {"C1–Ru(s)": [2.07, 2.07, 2.07]}, "own_bonds_Å": {"C1–C2": 1.33, "C2–O3": 1.17}, "bader_charge_e": -0.51, "bader_charges_e": {"C1": -0.33, "C2": 0.86, "O3": -1.04}, "work_function_eV": {"clean": 5.3, "with_it": 5.38}, "d_band_centre_of_the_bonded_atoms_when_clean_eV": -1.46, "largest_move_of_a_slab_atom_Å": 0.1, "wavenumbers_cm-1": "39 40 287 353 355 555 556 1212 2081", "poses_and_their_eV_above_it_on_the_structures_mesh": [["C to 3 Ru", 0.0], ["C to 3 Ru", 0.15]], "structure_Å": "C1 0.00 0.00 1.31; C2 0.00 0.00 2.65; O3 -0.01 0.01 3.81; Ru(s) 1.42 -0.82 0.05; Ru(s) 0.00 1.65 0.06; Ru(s) -1.43 -0.82 0.06"}, "run_times": ["a search for a fragment's poses with the learned potential PET-MAD (67 atoms): 90 s on 16 vCPUs (AMD EPYC).", "relaxations with a learned potential, and not DFT (67 atoms): 6 s on one shared H100.", "rev-vdW-DF2 relaxation of a slab, 5 runs (64 to 67 atoms): 29 to 199 s each on 16 vCPUs (AMD EPYC).", "rev-vdW-DF2 single point on a slab, with a search for lower electronic states, 3 runs (64 to 67 atoms): 16 to 310 s each on 16 vCPUs (AMD EPYC).", "r²SCAN+rVV10 single point on a slab, with a search for lower electronic states, 2 runs (64 to 67 atoms): 121 to 130 s each on 16 vCPUs (AMD EPYC).", "optB88-vdW single point on a slab, with a search for lower electronic states, 2 runs (64 to 67 atoms): 32 to 40 s each on 16 vCPUs (AMD EPYC).", "RPBE single point on a slab, with a search for lower electronic states, 2 runs (64 to 67 atoms): 24 to 32 s each on 16 vCPUs (AMD EPYC).", "rev-vdW-DF2 force constants of an adsorbate by finite differences in the DFT code (67 atoms): 328 s on 16 vCPUs (AMD EPYC)."]}